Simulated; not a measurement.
{"formula": "FeTe2", "space_group": "Pa-3", "property": "a calculation that gave no result", "of": {"calculation": "the Boltzmann equation for a metal", "settings": {"spin-orbit": false, "functional": "r2SCAN"}}, "method": {"name": "An attempt at harmonic phonons and their coupling to the electrons by linear response in r²SCAN, without spin–orbit coupling, and then at the Boltzmann equation", "program": "dft"}, "notes": ["The remaining notes are on the crystal's structure and ground state.", "r²SCAN can give a metal moments that are too large, or that the real one lacks, and can choose the wrong order."], "caution": "The crystal's structure or ground state is in some doubt; see the notes after the results.", "structure": {"cell": {"a": 6.667}, "sites": [["Fe", "4a", 0, 0, 0], ["Te", "8c", 0.3775, 0.3775, 0.3775]], "relaxed_in": "r²SCAN", "starting_structure": "a calculated one from the Materials Project"}, "ground_state": {"method": "r²SCAN", "program": "dft", "energy_above_hull_meV_per_atom": 47, "magnetic_order": "antiferromagnetic"}, "notes_on_the_results": {"notes": ["No value is given. The ground state has moments, which a run in PBEsol didn't keep, and this calculation is of the crystal without them. The calculation couldn't be completed. There were 2 runs, in which the phonons' mesh, the k-points and the Fermi surface's mesh stood for supercells of the following widths. At 13, 38 and 88 Å, the run couldn't be completed. At 19, 38 and 100 Å, the same happened. The run wasn't on the structure given, but on the one to which it relaxes again in r²SCAN without moments.", "The remaining notes are on the crystal's structure and ground state.", "Another structure of this formula, one from the Materials Project in space group Pnnm, lies 23 meV per atom below the crystal.", "In its magnetic order, a distortion strains the crystal by up to 0.4% and shifts atoms by up to 0.03 Å, which is averaged out in the structure that is given."]}, "run_times": {"this_calculation": ["r²SCAN single point, 2 runs (12 atoms): 5 s (32 k-points) and 16 s (432 k-points) on 4 vCPUs (AMD EPYC).", "r²SCAN relaxation (12 atoms, 54 k-points, 6 steps): 12 s on 4 vCPUs (AMD EPYC).", "r²SCAN relaxation (12 atoms, 250 k-points, 2 steps): 6 s on 16 vCPUs (AMD EPYC).", "r²SCAN DFPT electron–phonon coupling with its ground state, Boltzmann resistivity and Eliashberg equations, stopped by an error, 2 runs (12 atoms, 6×6×6 k-mesh): 42 min (2×2×2 q-mesh) and 5.6 h (3×3×3 q-mesh) on 60 vCPUs.", "Together these used 380 vCPU-hours."]}}